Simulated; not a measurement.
{"material": "amorphous Ga₆₅In₃₅ oxide", "family": "amorphous oxide semiconductors", "design": {"base": "Ga", "second": "In", "second_percent": 35, "third": null, "third_percent": 0, "fourth": null, "fourth_percent": 0}, "nominal_atomic_percent": {"Ga": 26.0, "In": 14.0, "O": 60.0}, "method": "One cell of this glass, which learned potentials quenched from the melt and DFT then relaxed. One cell's values scatter about the glass's. Springs kept the hot anions from pairing. So fast a quench leaves more disorder than a real glass has, and the composition may really crystallise or unmix. VASP then calculated the cells in r²SCAN+rVV10 at one k-point, without spin. A cell counts as relaxed if no force is over 0.15 eV/Å. A learned potential proposes how the ions follow a strain or a field, and directions in which it slides are pinned. That can leave one cell's modulus a fifth too high. The moduli are Voigt's averages, an upper bound. Neighbours are counted within 1.32 times the cation's usual distance to its three nearest anions, and their means are over the cations. The mean bond length averages each kind of bond's median. The formation energy is from the elements' crystals and molecules, whose runs had their own cutoff and k-meshes, with no correction. The electrons' responses are plain r²SCAN's. The spectrum is of independent electrons on a finer mesh, with the empty bands raised by HSE06's shift. Tauc's line is fitted where α is 30,000 to 200,000 per cm, and no gap is given where it ends well below the cells' lowest transitions. The index is at 633 nm, from ε∞ in a finite field, with that spectrum's dispersion.", "check_against_measurements": {"summary": "Against measurements on dense films and bulk glasses of oxides and oxynitrides, this method's mean error, and its root-mean-square error in a change, were: density 1% low and 5% (45 cases); Young's modulus 18% low and 21% (29 cases); index 1% high and 3% (34 cases); dielectric constant κ 3% low and 37% (76 cases); Tauc gap 13% low and 23% (31 cases, and 1 with no value). Over amorphous materials of all sorts, they were 1% high and 2% for 50 bond lengths, and 1% high and 13% for 53 coordination numbers. No formation energy or thermal conductivity was compared.", "properties": {"density": {"bar": "met", "least_change_taken_as_resolved": "12%"}, "Young's modulus": {"bar": "missed, with an error in a change of 21% (23% among films), against a bar of 11% and 64% for predicting no change", "least_change_taken_as_resolved": "26%"}, "refractive index": {"bar": "missed, with an error in a change of 4.1% among films, against a bar of 3.5% and 19% for predicting no change", "least_change_taken_as_resolved": "7%"}, "dielectric constant κ": {"bar": "missed, with an error in a change of 37% (45% among films), against a bar of 15% and 90% for predicting no change", "least_change_taken_as_resolved": "57%"}, "mean bond length": {"bar": "missed, with an error in a change of 2.7% among films, against a bar of 2% and 22% for predicting no change", "least_change_taken_as_resolved": "4%"}, "mean coordination number": {"bar": "missed, with an error in a change of 13% (15% among films), against a bar of 10% and 69% for predicting no change", "least_change_taken_as_resolved": "17%"}}}, "atoms_in_the_cell": {"Ga": 26, "In": 14, "O": 60}, "density_g_per_cm3": 5.961, "youngs_modulus_gpa": 123.118, "mean_coordination": 5.0, "mean_bond_length_angstrom": 1.995, "formation_energy_ev_per_atom": -1.929, "bulk_modulus_gpa": 119.325, "shear_modulus_gpa": 46.354, "failures": [], "structure_from_the_learned_potential": {"cubic_cell_side_angstrom": 10.711, "positions_angstrom": {"Ga": [[6.492, 0.281, 4.101], [10.65, 9.035, 4.542], [8.004, 5.98, 3.344], [3.076, 7.441, 10.076], [2.288, 3.846, 4.246], [7.401, 4.408, 9.98], [6.675, 2.735, 7.292], [3.424, 8.359, 1.844], [4.412, 4.753, 9.189], [4.754, 5.773, 3.577], [1.806, 3.618, 9.913], [9.147, 2.654, 4.372], [6.772, 8.864, 2.092], [6.524, 7.757, 9.41], [5.663, 6.109, 0.901], [10.504, 0.469, 1.945], [5.654, 2.888, 4.249], [6.768, 1.779, 1.3], [1.195, 1.138, 5.344], [1.804, 6.566, 4.295], [8.036, 10.459, 10.104], [3.377, 1.847, 7.769], [5.568, 10.395, 7.295], [2.206, 5.353, 1.29], [10.428, 5.707, 9.423], [4.38, 3.403, 1.209]], "In": [[10.115, 3.116, 7.922], [2.253, 9.356, 7.202], [4.15, 8.563, 4.774], [4.651, 0.003, 10.21], [9.567, 8.347, 1.084], [9.963, 8.422, 8.153], [2.151, 6.018, 7.348], [7.333, 8.199, 5.638], [9.775, 3.742, 1.46], [8.879, 0.249, 6.706], [10.039, 5.672, 5.613], [6.031, 5.627, 6.705], [1.168, 0.302, 9.913], [3.196, 0.91, 2.628]], "O": [[9.052, 4.537, 9.092], [6.382, 5.616, 2.68], [7.263, 6.207, 10.554], [1.953, 2.071, 6.689], [3.353, 9.654, 3.131], [5.245, 1.518, 7.499], [4.849, 1.184, 4.198], [4.113, 5.378, 7.488], [8.474, 9.836, 8.449], [0.487, 10.111, 8.122], [0.955, 4.575, 8.44], [7.489, 8.838, 0.181], [10.475, 6.574, 7.475], [6.263, 9.103, 3.983], [3.379, 7.093, 3.45], [6.931, 10.359, 6.054], [6.331, 3.745, 5.776], [2.134, 7.243, 1.053], [6.405, 4.221, 8.363], [4.9, 6.866, 9.874], [9.744, 10.467, 0.299], [3.041, 0.295, 8.782], [6.678, 0.938, 10.335], [7.454, 1.886, 4.407], [4.115, 5.292, 1.78], [1.346, 10.017, 5.282], [1.928, 2.07, 3.894], [3.367, 9.222, 0.142], [9.694, 3.673, 5.903], [1.492, 0.538, 1.262], [9.134, 4.502, 3.326], [2.135, 7.768, 8.559], [8.292, 1.962, 7.726], [3.438, 3.092, 9.076], [4.438, 1.416, 1.014], [10.282, 9.566, 2.803], [0.369, 4.883, 0.377], [2.507, 3.402, 0.991], [10.056, 1.165, 5.25], [6.997, 7.323, 7.615], [2.43, 7.588, 5.849], [8.001, 3.126, 0.569], [5.277, 7.883, 1.652], [0.084, 7.209, 4.269], [9.348, 9.012, 5.905], [5.484, 4.233, 10.657], [9.869, 2.03, 2.636], [2.8, 5.443, 10.028], [1.565, 5.076, 3.038], [0.498, 2.246, 9.559], [8.089, 6.308, 5.171], [5.424, 6.833, 5.108], [1.535, 5.046, 5.522], [5.7, 9.478, 8.866], [4.125, 4.131, 4.288], [4.107, 9.814, 6.39], [5.847, 2.992, 2.378], [8.251, 7.667, 2.527], [10.144, 7.451, 10.043], [7.025, 0.104, 2.244]]}}, "structure_relaxed_by_dft": {"cubic_cell_side_angstrom": 10.686, "positions_angstrom": {"Ga": [[6.466, 0.277, 4.092], [10.615, 9.007, 4.532], [7.99, 5.969, 3.338], [3.062, 7.426, 10.046], [2.262, 3.836, 4.237], [7.406, 4.397, 9.963], [6.674, 2.733, 7.279], [3.398, 8.351, 1.832], [4.424, 4.748, 9.163], [4.733, 5.767, 3.57], [1.807, 3.594, 9.904], [9.119, 2.644, 4.364], [6.767, 8.847, 2.075], [6.535, 7.746, 9.394], [5.657, 6.1, 0.894], [10.483, 0.473, 1.943], [5.641, 2.887, 4.252], [6.774, 1.789, 1.303], [1.176, 1.126, 5.336], [1.782, 6.548, 4.282], [8.035, 10.455, 10.077], [3.358, 1.851, 7.751], [5.555, 10.376, 7.284], [2.184, 5.35, 1.282], [10.407, 5.69, 9.368], [4.374, 3.399, 1.213]], "In": [[10.138, 3.063, 7.904], [2.245, 9.341, 7.186], [4.13, 8.556, 4.753], [4.648, 0.012, 10.187], [9.576, 8.311, 1.081], [9.926, 8.397, 8.121], [2.15, 5.999, 7.327], [7.311, 8.183, 5.624], [9.79, 3.744, 1.468], [8.855, 0.244, 6.693], [9.997, 5.635, 5.604], [6.031, 5.626, 6.686], [1.175, 0.264, 9.905], [3.187, 0.929, 2.622]], "O": [[9.044, 4.495, 9.051], [6.363, 5.612, 2.672], [7.276, 6.207, 10.531], [1.881, 2.071, 6.715], [3.351, 9.649, 3.117], [5.227, 1.53, 7.465], [4.818, 1.183, 4.192], [4.105, 5.356, 7.45], [8.434, 9.799, 8.421], [0.472, 10.094, 8.095], [0.973, 4.541, 8.411], [7.485, 8.829, 0.186], [10.449, 6.548, 7.451], [6.243, 9.072, 3.96], [3.353, 7.084, 3.429], [6.912, 10.338, 6.032], [6.333, 3.755, 5.763], [2.081, 7.246, 1.047], [6.391, 4.228, 8.347], [4.894, 6.842, 9.832], [9.744, 10.447, 0.288], [3.034, 0.283, 8.749], [6.666, 0.958, 10.299], [7.426, 1.88, 4.406], [4.089, 5.291, 1.767], [1.355, 9.979, 5.266], [1.912, 2.06, 3.893], [3.334, 9.216, 0.121], [9.677, 3.636, 5.903], [1.505, 0.543, 1.272], [9.125, 4.489, 3.335], [2.114, 7.752, 8.53], [8.283, 1.948, 7.73], [3.451, 3.079, 9.077], [4.438, 1.416, 1.013], [10.265, 9.538, 2.79], [0.378, 4.891, 0.37], [2.494, 3.382, 1.016], [10.013, 1.125, 5.211], [7.009, 7.31, 7.599], [2.417, 7.569, 5.834], [8.007, 3.133, 0.592], [5.256, 7.881, 1.622], [0.053, 7.178, 4.253], [9.318, 8.977, 5.897], [5.494, 4.231, 10.646], [9.846, 2.034, 2.633], [2.799, 5.433, 10.005], [1.525, 5.057, 3.022], [0.507, 2.215, 9.569], [8.043, 6.274, 5.179], [5.395, 6.829, 5.101], [1.514, 5.028, 5.514], [5.682, 9.449, 8.854], [4.103, 4.121, 4.277], [4.096, 9.791, 6.377], [5.84, 2.999, 2.384], [8.246, 7.646, 2.522], [10.118, 7.432, 10.006], [7.039, 0.112, 2.237]]}}, "run_times": ["melt and quench on the learned potential PET-MAD-S 1.6 (with VASP's single points, to correct its pressure), 6 runs (100 atoms): 1,881 to 4,576 s each on 16 vCPUs (AMD EPYC, Intel Xeon).", "r²SCAN+rVV10 relaxation in VASP, 6 runs (100 atoms): 2,451 to 8,397 s each on 16 vCPUs (AMD EPYC, Intel Xeon).", "r²SCAN response to a field in VASP, 4 runs (100 atoms): 1,169 to 2,575 s each on 16 vCPUs (AMD EPYC, Intel Xeon).", "r²SCAN+rVV10 force constants in VASP, 4 runs (100 atoms): 1,405 to 3,847 s each on 16 vCPUs (AMD EPYC, Intel Xeon).", "r²SCAN+rVV10 elastic constants in VASP, 6 runs (100 atoms): 2,302 to 12,126 s each on 16 vCPUs (AMD EPYC, Intel Xeon).", "HSE06 levels in VASP, 4 runs (100 atoms): 292 to 448 s each on 16 vCPUs (AMD EPYC).", "r²SCAN optical spectrum in VASP, 4 runs (100 atoms): 1,261 to 2,230 s each on 16 vCPUs (AMD EPYC, Intel Xeon)."]}